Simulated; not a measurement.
{"material": "amorphous Ta₀.₇Si₀.₃O₂.₃₅ on 4H-SiC", "family": "amorphous insulators on GaN and silicon carbide", "design": {"channel": "4H-SiC", "host": "Ta", "guest": "Si", "share": 0.3, "nitrogen": 0}, "what": "one periodic stack of amorphous Ta₀.₇Si₀.₃O₂.₃₅ and 4H-SiC(0001), with two interfaces", "formula": "Ta20C120H24O80Si129", "method": "Quenched from the melt with the learned potential PET-MAD, and partly relaxed in r²SCAN with the channel's inner planes held. The barriers use this stack's line-up, HSE06 edges for the channel, and dielectric-dependent PBE0 edges for the vibrating glass. The channel is two mirrored halves, whose backs are capped with hydrogen and face each other across a gap.", "check_against_measurements": {"summary": "Barriers for holes were compared with 18 photoemission values from three groups, mostly of simple oxides on GaN. A change of insulator within one group's values was 0.63 eV off, against 1.03 eV for predicting no change, but among the metal oxides alone it was hardly better than predicting no change. Barriers for electrons failed the same check (1.6 eV off, no better than no change), and oxynitrides, the interface's own dipole and the other properties are unchecked.", "properties": {"barrier for holes": {"bar": "missed, with an error in a change of 0.63 eV, where 0.5 was allowed and predicting no change gives 1.03", "least_change_taken_as_resolved": "0.65 eV"}}, "failed": {"barrier for electrons": "an error in a change of 1.63 eV, against a bar of 0.50 and 1.60 for predicting no change"}}, "known_limit": "Against 12 measured cases on GaN and SiC, ten of this method's conduction edges were within about 0.8 eV, as often high as low. MgO's was about 3 eV too low, and that of an oxide of Al and Ti 1.5 eV too high. So a change in the barrier for electrons between insulators was no better than predicting none.", "caveats": ["By our own rule, a cell is partly crystallised if its cations' strongest Bragg peak is over half a perfect crystal's. Glassy ones have 0.15 to 0.4 of it, and some lie between.", "The hybrid's gaps of these glasses can miss those of real films by about 2 eV either way. Silica's is 9.9 eV against a measured 8.9 (Afanas'ev and Stesmans, 2000), and MgO's barriers on GaN are 2.3 eV for holes and 0.1 for electrons, against a measured 1.2 and 2.8 (Supardan and colleagues, 2019)."], "quench_ps": 13.8, "partly_crystallised": false, "strongest_bragg_peak_of_the_cations": 0.234, "barriers_ev": {"electrons": 0.756, "holes": 2.291}, "r2scan_gap_at_one_k_point_ev": 2.812, "largest_force_left_ev_angstrom": 0.09, "structure_from_learned_potential": {"lattice_angstrom": [[9.228, 5.328, 0.0], [-9.228, 5.328, 0.0], [0.0, 0.0, 45.325]], "sites_fractional": [["Si", 0.004, 0.5033, 0.6024], ["Si", 0.1691, 0.8455, 0.6066], ["Si", 0.999, 0.0002, 0.6032], ["Si", 0.1672, 0.341, 0.6054], ["Si", 0.3385, 0.6739, 0.6049], ["Si", 0.3346, 0.1715, 0.6046], ["Si", 0.5035, 0.5001, 0.6052], ["Si", 0.674, 0.8395, 0.6053], ["Si", 0.5078, 0.0124, 0.6059], ["Si", 0.6808, 0.3387, 0.6033], ["Si", 0.8388, 0.6661, 0.6058], ["Si", 0.836, 0.1678, 0.6043], ["C", 0.1719, 0.6758, 0.5917], ["C", 0.3372, 0.0059, 0.5917], ["C", 0.168, 0.1718, 0.5914], ["C", 0.3374, 0.5047, 0.5914], ["C", 0.505, 0.8405, 0.5925], ["C", 0.5058, 0.3348, 0.5914], ["C", 0.6703, 0.6683, 0.5925], ["C", 0.836, 0.0028, 0.5895], ["C", 0.6718, 0.1698, 0.5896], ["C", 0.8395, 0.5056, 0.5891], ["C", 0.0012, 0.8345, 0.5907], ["C", 0.0018, 0.3353, 0.59], ["Si", 0.1678, 0.6691, 0.5495], ["Si", 0.334, 0.0009, 0.5496], ["Si", 0.1668, 0.1679, 0.5493], ["Si", 0.334, 0.5008, 0.5494], ["Si", 0.5009, 0.8349, 0.5498], ["Si", 0.5009, 0.3332, 0.5493], ["Si", 0.6674, 0.6669, 0.5498], ["Si", 0.8335, 0.0004, 0.5487], ["Si", 0.6673, 0.1668, 0.5487], ["Si", 0.8342, 0.501, 0.5484], ["Si", 0.9999, 0.8328, 0.5492], ["Si", 0.0001, 0.3331, 0.5488], ["C", 0.1667, 0.5, 0.5353], ["C", 0.3333, 0.8333, 0.5353], ["C", 0.1667, 1.0, 0.5353], ["C", 0.3333, 0.3333, 0.5353], ["C", 0.5, 0.6667, 0.5353], ["C", 0.5, 0.1667, 0.5353], ["C", 0.6667, 0.5, 0.5353], ["C", 0.8333, 0.8333, 0.5353], ["C", 0.6667, 1.0, 0.5353], ["C", 0.8333, 0.3333, 0.5353], ["C", 0.0, 0.6667, 0.5353], ["C", 0.0, 0.1667, 0.5353], ["Si", 0.1667, 0.5, 0.4935], ["Si", 0.3333, 0.8333, 0.4935], ["Si", 0.1667, 1.0, 0.4935], ["Si", 0.3333, 0.3333, 0.4935], ["Si", 0.5, 0.6667, 0.4935], ["Si", 0.5, 0.1667, 0.4935], ["Si", 0.6667, 0.5, 0.4935], ["Si", 0.8333, 0.8333, 0.4935], ["Si", 0.6667, 1.0, 0.4935], ["Si", 0.8333, 0.3333, 0.4935], ["Si", 0.0, 0.6667, 0.4935], ["Si", 0.0, 0.1667, 0.4935], ["C", 0.1667, 0.6667, 0.4796], ["C", 0.3333, 0.0, 0.4796], ["C", 0.1667, 0.1667, 0.4796], ["C", 0.3333, 0.5, 0.4796], ["C", 0.5, 0.8333, 0.4796], ["C", 0.5, 0.3333, 0.4796], ["C", 0.6667, 0.6667, 0.4796], ["C", 0.8333, 0.0, 0.4796], ["C", 0.6667, 0.1667, 0.4796], ["C", 0.8333, 0.5, 0.4796], ["C", 0.0, 0.8333, 0.4796], ["C", 0.0, 0.3333, 0.4796], ["Si", 0.1667, 0.6667, 0.4379], ["Si", 0.3333, 0.0, 0.4379], ["Si", 0.1667, 0.1667, 0.4379], ["Si", 0.3333, 0.5, 0.4379], ["Si", 0.5, 0.8333, 0.4379], ["Si", 0.5, 0.3333, 0.4379], ["Si", 0.6667, 0.6667, 0.4379], ["Si", 0.8333, 0.0, 0.4379], ["Si", 0.6667, 0.1667, 0.4379], ["Si", 0.8333, 0.5, 0.4379], ["Si", 0.0, 0.8333, 0.4379], ["Si", 0.0, 0.3333, 0.4379], ["C", 1.0, 0.5, 0.4242], ["C", 0.1667, 0.8333, 0.4242], ["C", 0.0, 0.0, 0.4242], ["C", 0.1667, 0.3333, 0.4242], ["C", 0.3333, 0.6667, 0.4242], ["C", 0.3333, 0.1667, 0.4242], ["C", 0.5, 0.5, 0.4242], ["C", 0.6667, 0.8333, 0.4242], ["C", 0.5, 1.0, 0.4242], ["C", 0.6667, 0.3333, 0.4242], ["C", 0.8333, 0.6667, 0.4242], ["C", 0.8333, 0.1667, 0.4242], ["Si", 1.0, 0.5, 0.3824], ["Si", 0.1667, 0.8333, 0.3824], ["Si", 0.0, 0.0, 0.3824], ["Si", 0.1667, 0.3333, 0.3824], ["Si", 0.3333, 0.6667, 0.3824], ["Si", 0.3333, 0.1667, 0.3824], ["Si", 0.5, 0.5, 0.3824], ["Si", 0.6667, 0.8333, 0.3824], ["Si", 0.5, 1.0, 0.3824], ["Si", 0.6667, 0.3333, 0.3824], ["Si", 0.8333, 0.6667, 0.3824], ["Si", 0.8333, 0.1667, 0.3824], ["C", 0.1667, 0.6667, 0.3685], ["C", 0.3333, 0.0, 0.3685], ["C", 0.1667, 0.1667, 0.3685], ["C", 0.3333, 0.5, 0.3685], ["C", 0.5, 0.8333, 0.3685], ["C", 0.5, 0.3333, 0.3685], ["C", 0.6667, 0.6667, 0.3685], ["C", 0.8333, 0.0, 0.3685], ["C", 0.6667, 0.1667, 0.3685], ["C", 0.8333, 0.5, 0.3685], ["C", 0.0, 0.8333, 0.3685], ["C", 0.0, 0.3333, 0.3685], ["H", 0.1667, 0.6667, 0.3449], ["H", 0.3333, 0.0, 0.3449], ["H", 0.1667, 0.1667, 0.3449], ["H", 0.3333, 0.5, 0.3449], ["H", 0.5, 0.8333, 0.3449], ["H", 0.5, 0.3333, 0.3449], ["H", 0.6667, 0.6667, 0.3449], ["H", 0.8333, 0.0, 0.3449], ["H", 0.6667, 0.1667, 0.3449], ["H", 0.8333, 0.5, 0.3449], ["H", 0.0, 0.8333, 0.3449], ["H", 0.0, 0.3333, 0.3449], ["Si", 0.9908, 0.4927, 0.9965], ["Si", 0.1619, 0.8371, 0.9967], ["Si", 0.9914, 0.9967, 0.9997], ["Si", 0.1647, 0.3338, 0.0006], ["Si", 0.3385, 0.6718, 0.998], ["Si", 0.3298, 0.1685, 0.9999], ["Si", 0.495, 0.4976, 0.0002], ["Si", 0.6633, 0.8321, 0.004], ["Si", 0.498, 0.9986, 0.0017], ["Si", 0.6613, 0.3269, 0.0007], ["Si", 0.825, 0.6686, 0.999], ["Si", 0.8306, 0.1635, 0.002], ["C", 0.1628, 0.6657, 0.0091], ["C", 0.3294, 0.0001, 0.0125], ["C", 0.1608, 0.1639, 0.0136], ["C", 0.331, 0.502, 0.0137], ["C", 0.497, 0.8333, 0.0156], ["C", 0.4976, 0.3322, 0.014], ["C", 0.6603, 0.6628, 0.0148], ["C", 0.8309, 0.999, 0.0156], ["C", 0.6644, 0.1644, 0.0153], ["C", 0.8293, 0.5002, 0.0117], ["C", 0.9959, 0.8319, 0.013], ["C", 0.998, 0.334, 0.0134], ["Si", 0.1656, 0.6662, 0.0538], ["Si", 0.332, 0.9999, 0.0551], ["Si", 0.1654, 0.1658, 0.0554], ["Si", 0.3332, 0.501, 0.0554], ["Si", 0.4991, 0.833, 0.0564], ["Si", 0.4996, 0.3332, 0.0556], ["Si", 0.6654, 0.6652, 0.0561], ["Si", 0.8336, 0.0003, 0.0565], ["Si", 0.6662, 0.1661, 0.0562], ["Si", 0.8331, 0.5005, 0.0547], ["Si", 0.9997, 0.8331, 0.055], ["Si", 0.0001, 0.3342, 0.0554], ["C", 0.1667, 0.5, 0.0693], ["C", 0.3333, 0.8333, 0.0693], ["C", 0.1667, 1.0, 0.0693], ["C", 0.3333, 0.3333, 0.0693], ["C", 0.5, 0.6667, 0.0693], ["C", 0.5, 0.1667, 0.0693], ["C", 0.6667, 0.5, 0.0693], ["C", 0.8333, 0.8333, 0.0693], ["C", 0.6667, 1.0, 0.0693], ["C", 0.8333, 0.3333, 0.0693], ["C", 0.0, 0.6667, 0.0693], ["C", 0.0, 0.1667, 0.0693], ["Si", 0.1667, 0.5, 0.1111], ["Si", 0.3333, 0.8333, 0.1111], ["Si", 0.1667, 1.0, 0.1111], ["Si", 0.3333, 0.3333, 0.1111], ["Si", 0.5, 0.6667, 0.1111], ["Si", 0.5, 0.1667, 0.1111], ["Si", 0.6667, 0.5, 0.1111], ["Si", 0.8333, 0.8333, 0.1111], ["Si", 0.6667, 1.0, 0.1111], ["Si", 0.8333, 0.3333, 0.1111], ["Si", 0.0, 0.6667, 0.1111], ["Si", 0.0, 0.1667, 0.1111], ["C", 0.1667, 0.6667, 0.125], ["C", 0.3333, 0.0, 0.125], ["C", 0.1667, 0.1667, 0.125], ["C", 0.3333, 0.5, 0.125], ["C", 0.5, 0.8333, 0.125], ["C", 0.5, 0.3333, 0.125], ["C", 0.6667, 0.6667, 0.125], ["C", 0.8333, 0.0, 0.125], ["C", 0.6667, 0.1667, 0.125], ["C", 0.8333, 0.5, 0.125], ["C", 0.0, 0.8333, 0.125], ["C", 0.0, 0.3333, 0.125], ["Si", 0.1667, 0.6667, 0.1667], ["Si", 0.3333, 0.0, 0.1667], ["Si", 0.1667, 0.1667, 0.1667], ["Si", 0.3333, 0.5, 0.1667], ["Si", 0.5, 0.8333, 0.1667], ["Si", 0.5, 0.3333, 0.1667], ["Si", 0.6667, 0.6667, 0.1667], ["Si", 0.8333, 0.0, 0.1667], ["Si", 0.6667, 0.1667, 0.1667], ["Si", 0.8333, 0.5, 0.1667], ["Si", 0.0, 0.8333, 0.1667], ["Si", 0.0, 0.3333, 0.1667], ["C", 1.0, 0.5, 0.1804], ["C", 0.1667, 0.8333, 0.1804], ["C", 0.0, 0.0, 0.1804], ["C", 0.1667, 0.3333, 0.1804], ["C", 0.3333, 0.6667, 0.1804], ["C", 0.3333, 0.1667, 0.1804], ["C", 0.5, 0.5, 0.1804], ["C", 0.6667, 0.8333, 0.1804], ["C", 0.5, 1.0, 0.1804], ["C", 0.6667, 0.3333, 0.1804], ["C", 0.8333, 0.6667, 0.1804], ["C", 0.8333, 0.1667, 0.1804], ["Si", 1.0, 0.5, 0.2222], ["Si", 0.1667, 0.8333, 0.2222], ["Si", 0.0, 0.0, 0.2222], ["Si", 0.1667, 0.3333, 0.2222], ["Si", 0.3333, 0.6667, 0.2222], ["Si", 0.3333, 0.1667, 0.2222], ["Si", 0.5, 0.5, 0.2222], ["Si", 0.6667, 0.8333, 0.2222], ["Si", 0.5, 1.0, 0.2222], ["Si", 0.6667, 0.3333, 0.2222], ["Si", 0.8333, 0.6667, 0.2222], ["Si", 0.8333, 0.1667, 0.2222], ["C", 0.1667, 0.6667, 0.2361], ["C", 0.3333, 0.0, 0.2361], ["C", 0.1667, 0.1667, 0.2361], ["C", 0.3333, 0.5, 0.2361], ["C", 0.5, 0.8333, 0.2361], ["C", 0.5, 0.3333, 0.2361], ["C", 0.6667, 0.6667, 0.2361], ["C", 0.8333, 0.0, 0.2361], ["C", 0.6667, 0.1667, 0.2361], ["C", 0.8333, 0.5, 0.2361], ["C", 0.0, 0.8333, 0.2361], ["C", 0.0, 0.3333, 0.2361], ["H", 0.1667, 0.6667, 0.2597], ["H", 0.3333, 0.0, 0.2597], ["H", 0.1667, 0.1667, 0.2597], ["H", 0.3333, 0.5, 0.2597], ["H", 0.5, 0.8333, 0.2597], ["H", 0.5, 0.3333, 0.2597], ["H", 0.6667, 0.6667, 0.2597], ["H", 0.8333, 0.0, 0.2597], ["H", 0.6667, 0.1667, 0.2597], ["H", 0.8333, 0.5, 0.2597], ["H", 0.0, 0.8333, 0.2597], ["H", 0.0, 0.3333, 0.2597], ["Ta", 0.9903, 0.1534, 0.7665], ["O", 0.8512, 0.6454, 0.6415], ["O", 0.8687, 0.258, 0.8971], ["O", 0.3222, 0.1837, 0.6415], ["O", 0.1297, 0.8364, 0.7998], ["Ta", 0.66, 0.7658, 0.7352], ["O", 0.3924, 0.1072, 0.8205], ["O", 0.1597, 0.8599, 0.9608], ["O", 0.7335, 0.2664, 0.7637], ["Ta", 0.1892, 0.5287, 0.6662], ["O", 0.6618, 0.2997, 0.965], ["O", 0.6084, 0.748, 0.7787], ["O", 0.089, 0.6187, 0.6839], ["O", 0.1302, 0.0617, 0.847], ["O", 0.8815, 0.0062, 0.797], ["O", 0.954, 0.4524, 0.9603], ["O", 0.2615, 0.514, 0.7015], ["O", 0.7552, 0.7534, 0.8275], ["O", 0.7525, 0.8424, 0.6972], ["O", 0.0947, 0.7712, 0.7428], ["O", 0.5583, 0.8742, 0.7339], ["Ta", 0.6596, 0.1911, 0.6708], ["O", 0.5268, 0.0507, 0.6414], ["O", 0.2039, 0.0417, 0.912], ["Ta", 0.6936, 0.8971, 0.8144], ["O", 0.8295, 0.1655, 0.966], ["O", 0.3885, 0.2123, 0.8708], ["O", 0.0139, 0.503, 0.6382], ["O", 0.6254, 0.2015, 0.8566], ["O", 0.1368, 0.2587, 0.7368], ["Si", 0.4196, 0.1384, 0.7255], ["Ta", 0.5452, 0.8685, 0.9415], ["Ta", 0.2068, 0.184, 0.8862], ["O", 0.2896, 0.7289, 0.7775], ["Ta", 0.11, 0.4721, 0.8546], ["O", 0.1843, 0.3366, 0.9645], ["Ta", 0.8289, 0.9937, 0.6698], ["O", 0.1658, 0.368, 0.6414], ["O", 0.9004, 0.3678, 0.8336], ["Si", 0.1273, 0.8787, 0.9259], ["O", 0.0213, 0.8412, 0.6945], ["Si", 0.9516, 0.7451, 0.7245], ["O", 0.4227, 0.0437, 0.7541], ["Si", 0.8494, 0.8367, 0.9435], ["O", 0.2937, 0.06, 0.7], ["O", 0.6286, 0.0091, 0.7913], ["Si", 0.3159, 0.8042, 0.8861], ["O", 0.33, 0.3338, 0.6867], ["Si", 0.4335, 0.3319, 0.6622], ["O", 0.8065, 0.6897, 0.9636], ["Ta", 0.6534, 0.5555, 0.8246], ["O", 0.5023, 0.9871, 0.9656], ["Ta", 0.7822, 0.3826, 0.8734], ["O", 0.4649, 0.504, 0.817], ["O", 0.8298, 0.155, 0.6401], ["O", 0.1896, 0.7924, 0.9074], ["O", 0.0047, 0.5687, 0.7798], ["Si", 0.1403, 0.7322, 0.7741], ["Ta", 0.8073, 0.0498, 0.8933], ["O", 0.5362, 0.5832, 0.7231], ["Ta", 0.3789, 0.6254, 0.7962], ["O", 0.9566, 0.8178, 0.9201], ["O", 0.4926, 0.7698, 0.8254], ["Si", 0.3268, 0.3361, 0.9506], ["Ta", 0.1388, 0.0025, 0.6725], ["O", 0.3332, 0.6701, 0.6418], ["O", 0.3293, 0.1937, 0.964], ["O", 0.7218, 0.377, 0.9118], ["O", 0.1576, 0.3392, 0.8684], ["O", 0.8395, 0.3495, 0.6852], ["O", 0.9807, 0.5214, 0.8768], ["O", 0.7303, 0.4698, 0.8], ["O", 0.7188, 0.0635, 0.688], ["O", 0.4733, 0.4772, 0.9639], ["O", 0.4958, 0.4755, 0.6411], ["O", 0.8494, 0.5892, 0.7082], ["O", 0.821, 0.0779, 0.7446], ["O", 0.5709, 0.1477, 0.7123], ["O", 0.3801, 0.9525, 0.8669], ["O", 0.2016, 0.5135, 0.8175], ["O", 0.5515, 0.3001, 0.676], ["O", 0.3079, 0.3306, 0.9156], ["Ta", 0.7981, 0.2896, 0.9396], ["O", 0.7259, 0.3499, 0.638], ["O", 0.1559, 0.1216, 0.7825], ["Ta", 0.6149, 0.0563, 0.7518], ["O", 0.4155, 0.2802, 0.737], ["O", 0.1695, 0.8838, 0.6419], ["O", 0.6713, 0.8353, 0.9679], ["O", 0.8507, 0.7835, 0.7447], ["Si", 0.4511, 0.118, 0.8549], ["Ta", 0.1945, 0.0294, 0.8117], ["O", 0.381, 0.7034, 0.9627], ["O", 0.0253, 0.0847, 0.6866], ["O", 0.7453, 0.991, 0.855], ["Ta", 0.33, 0.3992, 0.7273], ["O", 0.7449, 0.8708, 0.9191], ["O", 0.9909, 0.9924, 0.6391], ["O", 0.6954, 0.8557, 0.6407], ["O", 0.6656, 0.0628, 0.9215], ["O", 0.9616, 0.9791, 0.9638], ["O", 0.2548, 0.6577, 0.8669], ["Ta", 0.8934, 0.5348, 0.671], ["O", 0.3428, 0.5009, 0.7637], ["Ta", 0.8604, 0.3895, 0.7921], ["O", 0.6951, 0.4919, 0.86], ["O", 0.9957, 0.0927, 0.8959], ["O", 0.4441, 0.8042, 0.9056], ["O", 0.9847, 0.3048, 0.7838]]}, "structure_after_r2scan": {"lattice_angstrom": [[9.228, 5.328, 0.0], [-9.228, 5.328, 0.0], [0.0, 0.0, 45.325]], "sites_fractional": [["Si", 0.0028, 0.5003, 0.6024], ["Si", 0.1678, 0.8421, 0.6063], ["Si", 0.9984, 0.9978, 0.6032], ["Si", 0.1663, 0.3382, 0.6053], ["Si", 0.3373, 0.6707, 0.6052], ["Si", 0.3337, 0.1684, 0.6042], ["Si", 0.5024, 0.4967, 0.6054], ["Si", 0.6727, 0.8362, 0.6052], ["Si", 0.5065, 0.0093, 0.6058], ["Si", 0.679, 0.3362, 0.6034], ["Si", 0.838, 0.6637, 0.6058], ["Si", 0.8346, 0.1652, 0.6045], ["C", 0.1708, 0.6729, 0.5919], ["C", 0.3363, 0.003, 0.5916], ["C", 0.1672, 0.1695, 0.5915], ["C", 0.3371, 0.5024, 0.5917], ["C", 0.5038, 0.8377, 0.5927], ["C", 0.5047, 0.3324, 0.5913], ["C", 0.6691, 0.6655, 0.5926], ["C", 0.8352, 0.0006, 0.5897], ["C", 0.6708, 0.1677, 0.5898], ["C", 0.8385, 0.503, 0.5892], ["C", 0.0003, 0.8323, 0.5906], ["C", 0.0007, 0.3326, 0.5901], ["Si", 0.1675, 0.6686, 0.5496], ["Si", 0.3338, 0.0003, 0.5495], ["Si", 0.1665, 0.1675, 0.5493], ["Si", 0.3339, 0.5004, 0.5496], ["Si", 0.5006, 0.8343, 0.5499], ["Si", 0.5009, 0.3328, 0.5493], ["Si", 0.6672, 0.6663, 0.5499], ["Si", 0.8334, 0.0001, 0.5488], ["Si", 0.6673, 0.1665, 0.5488], ["Si", 0.8341, 0.5007, 0.5485], ["Si", 0.9997, 0.8323, 0.5492], ["Si", 0.9997, 0.3324, 0.5489], ["C", 0.1667, 0.5, 0.5353], ["C", 0.3333, 0.8333, 0.5353], ["C", 0.1667, 1.0, 0.5353], ["C", 0.3333, 0.3333, 0.5353], ["C", 0.5, 0.6667, 0.5353], ["C", 0.5, 0.1667, 0.5353], ["C", 0.6667, 0.5, 0.5353], ["C", 0.8333, 0.8333, 0.5353], ["C", 0.6667, 1.0, 0.5353], ["C", 0.8333, 0.3333, 0.5353], ["C", 0.0, 0.6667, 0.5353], ["C", 0.0, 0.1667, 0.5353], ["Si", 0.1667, 0.5, 0.4935], ["Si", 0.3333, 0.8333, 0.4935], ["Si", 0.1667, 1.0, 0.4935], ["Si", 0.3333, 0.3333, 0.4935], ["Si", 0.5, 0.6667, 0.4935], ["Si", 0.5, 0.1667, 0.4935], ["Si", 0.6667, 0.5, 0.4935], ["Si", 0.8333, 0.8333, 0.4935], ["Si", 0.6667, 1.0, 0.4935], ["Si", 0.8333, 0.3333, 0.4935], ["Si", 0.0, 0.6667, 0.4935], ["Si", 0.0, 0.1667, 0.4935], ["C", 0.1667, 0.6667, 0.4796], ["C", 0.3333, 0.0, 0.4796], ["C", 0.1667, 0.1667, 0.4796], ["C", 0.3333, 0.5, 0.4796], ["C", 0.5, 0.8333, 0.4796], ["C", 0.5, 0.3333, 0.4796], ["C", 0.6667, 0.6667, 0.4796], ["C", 0.8333, 0.0, 0.4796], ["C", 0.6667, 0.1667, 0.4796], ["C", 0.8333, 0.5, 0.4796], ["C", 0.0, 0.8333, 0.4796], ["C", 0.0, 0.3333, 0.4796], ["Si", 0.1667, 0.6667, 0.4379], ["Si", 0.3333, 0.0, 0.4379], ["Si", 0.1667, 0.1667, 0.4379], ["Si", 0.3333, 0.5, 0.4379], ["Si", 0.5, 0.8333, 0.4379], ["Si", 0.5, 0.3333, 0.4379], ["Si", 0.6667, 0.6667, 0.4379], ["Si", 0.8333, 0.0, 0.4379], ["Si", 0.6667, 0.1667, 0.4379], ["Si", 0.8333, 0.5, 0.4379], ["Si", 0.0, 0.8333, 0.4379], ["Si", 0.0, 0.3333, 0.4379], ["C", 1.0, 0.5, 0.4242], ["C", 0.1667, 0.8333, 0.4242], ["C", 0.0, 0.0, 0.4242], ["C", 0.1667, 0.3333, 0.4242], ["C", 0.3333, 0.6667, 0.4242], ["C", 0.3333, 0.1667, 0.4242], ["C", 0.5, 0.5, 0.4242], ["C", 0.6667, 0.8333, 0.4242], ["C", 0.5, 1.0, 0.4242], ["C", 0.6667, 0.3333, 0.4242], ["C", 0.8333, 0.6667, 0.4242], ["C", 0.8333, 0.1667, 0.4242], ["Si", 1.0, 0.5, 0.3824], ["Si", 0.1667, 0.8333, 0.3824], ["Si", 0.0, 0.0, 0.3824], ["Si", 0.1667, 0.3333, 0.3824], ["Si", 0.3333, 0.6667, 0.3824], ["Si", 0.3333, 0.1667, 0.3824], ["Si", 0.5, 0.5, 0.3824], ["Si", 0.6667, 0.8333, 0.3824], ["Si", 0.5, 1.0, 0.3824], ["Si", 0.6667, 0.3333, 0.3824], ["Si", 0.8333, 0.6667, 0.3824], ["Si", 0.8333, 0.1667, 0.3824], ["C", 0.1667, 0.6667, 0.3685], ["C", 0.3333, 0.0, 0.3685], ["C", 0.1667, 0.1667, 0.3685], ["C", 0.3333, 0.5, 0.3685], ["C", 0.5, 0.8333, 0.3685], ["C", 0.5, 0.3333, 0.3685], ["C", 0.6667, 0.6667, 0.3685], ["C", 0.8333, 0.0, 0.3685], ["C", 0.6667, 0.1667, 0.3685], ["C", 0.8333, 0.5, 0.3685], ["C", 0.0, 0.8333, 0.3685], ["C", 0.0, 0.3333, 0.3685], ["H", 0.1667, 0.6667, 0.3449], ["H", 0.3333, 0.0, 0.3449], ["H", 0.1667, 0.1667, 0.3449], ["H", 0.3333, 0.5, 0.3449], ["H", 0.5, 0.8333, 0.3449], ["H", 0.5, 0.3333, 0.3449], ["H", 0.6667, 0.6667, 0.3449], ["H", 0.8333, 0.0, 0.3449], ["H", 0.6667, 0.1667, 0.3449], ["H", 0.8333, 0.5, 0.3449], ["H", 0.0, 0.8333, 0.3449], ["H", 0.0, 0.3333, 0.3449], ["Si", 0.992, 0.492, 0.997], ["Si", 0.1637, 0.8355, 0.9976], ["Si", 0.9926, 0.9942, 0.9993], ["Si", 0.1649, 0.3319, 0.0003], ["Si", 0.3354, 0.6689, 0.9986], ["Si", 0.3299, 0.1671, 0.0001], ["Si", 0.4947, 0.4961, 0.9998], ["Si", 0.662, 0.8316, 0.0033], ["Si", 0.4965, 0.9978, 0.0017], ["Si", 0.6627, 0.3259, 0.0001], ["Si", 0.826, 0.6679, 0.9989], ["Si", 0.8314, 0.1623, 0.002], ["C", 0.1622, 0.6643, 0.01], ["C", 0.3295, 0.9995, 0.0131], ["C", 0.1606, 0.1623, 0.0135], ["C", 0.3308, 0.5004, 0.0137], ["C", 0.496, 0.8323, 0.0156], ["C", 0.4988, 0.3314, 0.0138], ["C", 0.6604, 0.6625, 0.0142], ["C", 0.8312, 0.9971, 0.015], ["C", 0.6643, 0.1629, 0.015], ["C", 0.8295, 0.4995, 0.0116], ["C", 0.9968, 0.8304, 0.0131], ["C", 0.9987, 0.3327, 0.0135], ["Si", 0.1653, 0.6657, 0.0541], ["Si", 0.3322, 1.0, 0.0552], ["Si", 0.165, 0.1652, 0.0553], ["Si", 0.3331, 0.5006, 0.0553], ["Si", 0.499, 0.8329, 0.0563], ["Si", 0.5001, 0.3331, 0.0554], ["Si", 0.6651, 0.6651, 0.0557], ["Si", 0.8335, 0.9998, 0.0561], ["Si", 0.666, 0.1658, 0.056], ["Si", 0.833, 0.5003, 0.0546], ["Si", 0.9997, 0.8328, 0.055], ["Si", 0.0004, 0.3339, 0.0554], ["C", 0.1667, 0.5, 0.0693], ["C", 0.3333, 0.8333, 0.0693], ["C", 0.1667, 1.0, 0.0693], ["C", 0.3333, 0.3333, 0.0693], ["C", 0.5, 0.6667, 0.0693], ["C", 0.5, 0.1667, 0.0693], ["C", 0.6667, 0.5, 0.0693], ["C", 0.8333, 0.8333, 0.0693], ["C", 0.6667, 1.0, 0.0693], ["C", 0.8333, 0.3333, 0.0693], ["C", 0.0, 0.6667, 0.0693], ["C", 0.0, 0.1667, 0.0693], ["Si", 0.1667, 0.5, 0.1111], ["Si", 0.3333, 0.8333, 0.1111], ["Si", 0.1667, 1.0, 0.1111], ["Si", 0.3333, 0.3333, 0.1111], ["Si", 0.5, 0.6667, 0.1111], ["Si", 0.5, 0.1667, 0.1111], ["Si", 0.6667, 0.5, 0.1111], ["Si", 0.8333, 0.8333, 0.1111], ["Si", 0.6667, 1.0, 0.1111], ["Si", 0.8333, 0.3333, 0.1111], ["Si", 0.0, 0.6667, 0.1111], ["Si", 0.0, 0.1667, 0.1111], ["C", 0.1667, 0.6667, 0.125], ["C", 0.3333, 0.0, 0.125], ["C", 0.1667, 0.1667, 0.125], ["C", 0.3333, 0.5, 0.125], ["C", 0.5, 0.8333, 0.125], ["C", 0.5, 0.3333, 0.125], ["C", 0.6667, 0.6667, 0.125], ["C", 0.8333, 0.0, 0.125], ["C", 0.6667, 0.1667, 0.125], ["C", 0.8333, 0.5, 0.125], ["C", 0.0, 0.8333, 0.125], ["C", 0.0, 0.3333, 0.125], ["Si", 0.1667, 0.6667, 0.1667], ["Si", 0.3333, 0.0, 0.1667], ["Si", 0.1667, 0.1667, 0.1667], ["Si", 0.3333, 0.5, 0.1667], ["Si", 0.5, 0.8333, 0.1667], ["Si", 0.5, 0.3333, 0.1667], ["Si", 0.6667, 0.6667, 0.1667], ["Si", 0.8333, 0.0, 0.1667], ["Si", 0.6667, 0.1667, 0.1667], ["Si", 0.8333, 0.5, 0.1667], ["Si", 0.0, 0.8333, 0.1667], ["Si", 0.0, 0.3333, 0.1667], ["C", 1.0, 0.5, 0.1804], ["C", 0.1667, 0.8333, 0.1804], ["C", 0.0, 0.0, 0.1804], ["C", 0.1667, 0.3333, 0.1804], ["C", 0.3333, 0.6667, 0.1804], ["C", 0.3333, 0.1667, 0.1804], ["C", 0.5, 0.5, 0.1804], ["C", 0.6667, 0.8333, 0.1804], ["C", 0.5, 1.0, 0.1804], ["C", 0.6667, 0.3333, 0.1804], ["C", 0.8333, 0.6667, 0.1804], ["C", 0.8333, 0.1667, 0.1804], ["Si", 1.0, 0.5, 0.2222], ["Si", 0.1667, 0.8333, 0.2222], ["Si", 0.0, 0.0, 0.2222], ["Si", 0.1667, 0.3333, 0.2222], ["Si", 0.3333, 0.6667, 0.2222], ["Si", 0.3333, 0.1667, 0.2222], ["Si", 0.5, 0.5, 0.2222], ["Si", 0.6667, 0.8333, 0.2222], ["Si", 0.5, 1.0, 0.2222], ["Si", 0.6667, 0.3333, 0.2222], ["Si", 0.8333, 0.6667, 0.2222], ["Si", 0.8333, 0.1667, 0.2222], ["C", 0.1667, 0.6667, 0.2361], ["C", 0.3333, 0.0, 0.2361], ["C", 0.1667, 0.1667, 0.2361], ["C", 0.3333, 0.5, 0.2361], ["C", 0.5, 0.8333, 0.2361], ["C", 0.5, 0.3333, 0.2361], ["C", 0.6667, 0.6667, 0.2361], ["C", 0.8333, 0.0, 0.2361], ["C", 0.6667, 0.1667, 0.2361], ["C", 0.8333, 0.5, 0.2361], ["C", 0.0, 0.8333, 0.2361], ["C", 0.0, 0.3333, 0.2361], ["H", 0.1667, 0.6667, 0.2597], ["H", 0.3333, 0.0, 0.2597], ["H", 0.1667, 0.1667, 0.2597], ["H", 0.3333, 0.5, 0.2597], ["H", 0.5, 0.8333, 0.2597], ["H", 0.5, 0.3333, 0.2597], ["H", 0.6667, 0.6667, 0.2597], ["H", 0.8333, 0.0, 0.2597], ["H", 0.6667, 0.1667, 0.2597], ["H", 0.8333, 0.5, 0.2597], ["H", 0.0, 0.8333, 0.2597], ["H", 0.0, 0.3333, 0.2597], ["Ta", 0.9889, 0.1335, 0.7661], ["O", 0.8509, 0.6431, 0.6416], ["O", 0.8758, 0.2477, 0.8985], ["O", 0.3226, 0.1771, 0.6413], ["O", 0.1327, 0.8171, 0.8003], ["Ta", 0.6605, 0.7564, 0.7347], ["O", 0.3975, 0.0945, 0.8199], ["O", 0.1688, 0.8579, 0.9617], ["O", 0.7371, 0.2499, 0.7636], ["Ta", 0.1865, 0.5229, 0.6661], ["O", 0.6689, 0.2999, 0.9645], ["O", 0.6054, 0.7348, 0.7786], ["O", 0.0842, 0.6099, 0.6842], ["O", 0.139, 0.0443, 0.8473], ["O", 0.8788, 0.9928, 0.7978], ["O", 0.9608, 0.4535, 0.9605], ["O", 0.258, 0.5029, 0.7015], ["O", 0.752, 0.7382, 0.8271], ["O", 0.7499, 0.8331, 0.6969], ["O", 0.0931, 0.7589, 0.743], ["O", 0.5532, 0.8599, 0.7339], ["Ta", 0.6582, 0.1837, 0.6706], ["O", 0.5245, 0.0446, 0.6415], ["O", 0.2145, 0.0341, 0.9122], ["Ta", 0.6925, 0.8835, 0.8153], ["O", 0.834, 0.1643, 0.9661], ["O", 0.3963, 0.2003, 0.8708], ["O", 0.0111, 0.4972, 0.6384], ["O", 0.6308, 0.1874, 0.8559], ["O", 0.1366, 0.2446, 0.7369], ["Si", 0.4195, 0.1296, 0.7251], ["Ta", 0.533, 0.8624, 0.9425], ["Ta", 0.2136, 0.1735, 0.8857], ["O", 0.2929, 0.7165, 0.7764], ["Ta", 0.1147, 0.4582, 0.8541], ["O", 0.1848, 0.3333, 0.9643], ["Ta", 0.8259, 0.9867, 0.6695], ["O", 0.1642, 0.3632, 0.6414], ["O", 0.9036, 0.3517, 0.8333], ["Si", 0.1463, 0.8735, 0.9264], ["O", 0.0212, 0.8346, 0.6948], ["Si", 0.9515, 0.7359, 0.7244], ["O", 0.4212, 0.0349, 0.7541], ["Si", 0.8701, 0.8311, 0.9415], ["O", 0.2917, 0.0502, 0.7002], ["O", 0.6238, 0.9916, 0.7912], ["Si", 0.3296, 0.7927, 0.8856], ["O", 0.3259, 0.3216, 0.6863], ["Si", 0.4329, 0.3237, 0.6619], ["O", 0.809, 0.6886, 0.9633], ["Ta", 0.6546, 0.5405, 0.8236], ["O", 0.4932, 0.9862, 0.9653], ["Ta", 0.7847, 0.3712, 0.8724], ["O", 0.4669, 0.4901, 0.8165], ["O", 0.8255, 0.1506, 0.6406], ["O", 0.216, 0.7897, 0.9096], ["O", 0.0104, 0.5508, 0.7788], ["Si", 0.1413, 0.7166, 0.7736], ["Ta", 0.8123, 0.0362, 0.8942], ["O", 0.535, 0.5734, 0.723], ["Ta", 0.3829, 0.6153, 0.7953], ["O", 0.9751, 0.8024, 0.92], ["O", 0.4909, 0.7548, 0.826], ["Si", 0.3267, 0.3315, 0.9504], ["Ta", 0.1376, 0.9955, 0.6723], ["O", 0.3304, 0.6659, 0.6422], ["O", 0.3295, 0.1906, 0.9643], ["O", 0.7258, 0.3663, 0.9109], ["O", 0.1665, 0.3262, 0.8671], ["O", 0.8366, 0.3423, 0.6852], ["O", 0.9834, 0.5093, 0.8758], ["O", 0.738, 0.457, 0.7997], ["O", 0.7176, 0.0561, 0.6886], ["O", 0.4719, 0.4742, 0.9636], ["O", 0.4955, 0.4686, 0.6413], ["O", 0.8471, 0.5814, 0.7081], ["O", 0.8171, 0.0556, 0.7449], ["O", 0.5692, 0.1363, 0.7123], ["O", 0.3866, 0.9387, 0.866], ["O", 0.2048, 0.5036, 0.8173], ["O", 0.5485, 0.291, 0.677], ["O", 0.3107, 0.3215, 0.9153], ["Ta", 0.8087, 0.2904, 0.9396], ["O", 0.7221, 0.3464, 0.6384], ["O", 0.1528, 0.1003, 0.7825], ["Ta", 0.6103, 0.041, 0.7517], ["O", 0.4164, 0.2722, 0.7366], ["O", 0.1675, 0.878, 0.6419], ["O", 0.6603, 0.8357, 0.9671], ["O", 0.8521, 0.7762, 0.7449], ["Si", 0.456, 0.1049, 0.8541], ["Ta", 0.198, 0.0116, 0.8115], ["O", 0.3692, 0.6983, 0.9631], ["O", 0.0218, 0.0752, 0.6869], ["O", 0.746, 0.9758, 0.8559], ["Ta", 0.3277, 0.3883, 0.7266], ["O", 0.7678, 0.8626, 0.9184], ["O", 0.9895, 0.9883, 0.6392], ["O", 0.6926, 0.8504, 0.6407], ["O", 0.6701, 0.0494, 0.9222], ["O", 0.9679, 0.9729, 0.9631], ["O", 0.2579, 0.6426, 0.8677], ["Ta", 0.8887, 0.5268, 0.6705], ["O", 0.3422, 0.4854, 0.7638], ["Ta", 0.8644, 0.3738, 0.7917], ["O", 0.6962, 0.4788, 0.8594], ["O", 0.0044, 0.085, 0.8952], ["O", 0.4607, 0.7925, 0.9041], ["O", 0.9863, 0.2851, 0.7837]]}, "definitions": "The barrier for holes is the channel's valence edge less the insulator's, and that for electrons is the insulator's conduction edge less the channel's. By our own rule, the glass's valence edge passes over one filled level for every 20 anions, which in oxides usually puts it 0.2 to 0.7 eV under the highest, and with nitrogen can put it further. Its conduction edge passes over up to as many empty levels that are spread over fewer than ten atoms.", "run_times": ["r²SCAN and HSE06 on the channel's crystal (8 atoms): 8 s on 16 vCPUs (Intel Xeon).", "melt, quench and vibrations of the glass with PET-MAD, 6 runs (104 atoms): 1,249 to 1,874 s each on 4 vCPUs (AMD EPYC, Intel Xeon).", "r²SCAN relaxation of the glass in the DFT code, 6 runs (104 atoms): 142 to 403 s each on 16 vCPUs (AMD EPYC, Intel Xeon).", "levels of the glass in the DFT code, once with HSE06 and twice with dielectric-dependent PBE0, 6 runs (104 atoms): 232 to 567 s each on 16 vCPUs (AMD EPYC, Intel Xeon).", "melt and quench of the insulator on the channel with PET-MAD, 10 runs (277 atoms): 1,370 to 3,305 s each on 16 vCPUs (AMD EPYC).", "r²SCAN relaxation of the stack in the DFT code, 10 runs (373 atoms): 238 to 424 s each on 16 vCPUs (AMD EPYC, Intel Xeon)."]}